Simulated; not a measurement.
{"film": "amorphous In–Ga oxide (In:Ga = 1:5)", "defect": "a proton", "series": "Protons in whole cells of amorphous In–Ga–Zn oxides, from film to film", "method": "Plane-wave PAW DFT in our DFT code, at the one k-point (¼, ¼, ¼) and at the film's own fixed lattice. r²SCAN found the structures, with the middle of a smooth cutoff at 330 eV in the searches and then at 540 eV. HSE06, DD-PBE0 and HISS are single points at those structures, at 510 eV. DD-PBE0 has 1/ε∞ = 0.298 of exact exchange, by the film's calculated ε∞, and HISS is a double range-separated hybrid. An even number of electrons was relaxed without spin, and then tested for a lower magnetic state in r²SCAN, but not in the hybrids. \"HSE06, relaxed\" has each structure converged again in HSE06. The search alone was at the k-point (½, ½, ½). A site is named by the metals about its O in the perfect film. The proton was relaxed from three starts on every O, and from more on the lower ones, with no anneal of the film. The hydride was relaxed in holes throughout the cell, and again about the lowest. A minimum or a hop wasn't kept if its atoms that move over 0.5 Å are 20 or more, and form a chain across the cell, and so join their own images. A glass can relax for good when it's disturbed. So at low or limiting minima the defect was undone and the film relaxed, and any gain of over 0.05 eV was added back there, and at each minimum that is nearer to that film than to the first. That test can miss a gain, so a low site may still owe some of its depth to one. It can also find a gain that a form hadn't taken, which puts that form too high. At −1, H was also searched throughout the cell as a hydroxyl beside two electrons that metals trap, mostly by drawing two metals together as the O between them made way. That search was at (¼, ¼, ¼), and passed over any form whose undoing left the glass itself lower. Each such form has its own correction for images. It had no hops, so how fast it arises is unknown. Hops between those minima were then tried in rounds, the likeliest to carry the flow first, by nudged elastic bands or from guessed saddles, and each saddle was converged and relaxed down both sides. It gets the lesser of their gains, and lies no lower than either. A converged elastic band also joins its own ends, at its top, and a low one that failed to was run longer, with twice the images. A band can step over a narrow saddle or a gain, or pass through a minimum or a hop that spans the cell, and so may join its ends too low. The search paired only minima whose O lie within 3.5 Å in the perfect film, and tried at most two hops between two O. But the film can shift two O together, so a last stage also allowed pairs whose O lie further apart, and any hop that was guessed to be low. It tried those that were likely to lower the way across, in up to six rounds. The long-range barrier is the top of the lowest way that was found from a site to its own periodic image, over the cell's lowest site, without the zero-point energy. The diffusivity D is that of one defect in equilibrium on the whole periodic network, as the mean of three axes. The search aims at the lowest way in any direction, so D is often that of one channel, which repeats from cell to cell. Rates are from harmonic transition-state theory with quantum modes and no thermal expansion, times Skodje and Truhlar's tunnelling factor for a parabolic barrier. A prefactor is one saddle's rate divided by exp(−barrier/kT), so it includes the zero-point energy, which the barrier leaves out. Every method's rate has r²SCAN's prefactor, in which any other mode within 15 cm⁻¹ of zero counts as 15. The modes are the whole cell's, at the search's settings. A site's share of the time includes its vibrations' free energy, and a rate from the lowest site counts only for that site's share. Only the sites and saddles that matter most were converged at 540 eV, and have their own hybrids and modes. The rest keep the search's energies, moved as those moved on average, though a hybrid can reorder them by a few tenths of an eV. A linear fit of ours, of the hybrids' energies to interatomic distances, then picked any further minima of charge +1 that a hybrid might put under the lowest, and up to three of those were converged too. One was passed over if it lay in another relaxed film, or if its own or a neighbour's undoing showed a gain in r²SCAN, or by that fit one of over half its depth in a hybrid. No value is the fit's. It also picked saddles to converge, where their assumed heights made a hybrid's way across seem too low or too high. A step's free energy is never taken as lower than that of either end. Where unconverged minima more than halved D in that way, the weightiest were converged too. A missed hop would make D too low, and a missed deeper site too high. A real film also has rarer and deeper sites than one cell, and other defects that trap, so fewer defects should move more slowly there. A formation energy has the Fermi level at the same method's conduction edge, with the atoms at rest, counts O from ½O₂ and H from ½H₂, and has Kumagai and Oba's correction for a charge's images, as the mean over the cell's converged structures at that charge. The level is the Fermi level at which the lowest forms that were found at the two charges tie, wherever they lie in the cell. It's counted from that edge, so one in the gap is negative. D at the edge is for the Fermi level at the conduction edge, if the proton freely becomes the cell's lowest hydride or, where that was searched, its lowest hydroxyl beside two trapped electrons, which are assumed not to move. It counts H's own three modes in each. A hydride can in fact hop, which may raise it by several decades where the (+1/−1) level is in the gap, while a lower form at −1 would lower it. In, Ga and Zn count as bonded to O within 2.65, 2.35 and 2.5 Å, and to H within 2.45, 2.2 and 2.25. A bond to O is broken or made if it passes that by 0.15 Å on both sides.", "film's_making": "The film is modelled by 8 cubic, periodic and stoichiometric cells of 180 atoms, with no surface and no hydrogen of their own. A learned potential cooled each from a melt, at 10 K/ps from 1,900 to 700 K, at no pressure. r²SCAN relaxed the cells to zero pressure, though a cube keeps a shear stress of about 1 GPa, and aged them: it put a vacancy (neutral, and +2) or a proton at each O, or a hydride beside each metal atom, relaxed, undid that and relaxed again, and kept any form that was over 0.04 eV lower with no O–O or metal–metal bond. A wider search can still find lower ones. A sputtered or ALD film isn't made so, and its structure may differ.", "known_errors": "In six cells of different compositions, r²SCAN's search went on with more starts at every O and about 70% more hops, but within its limits on which minima it pairs. That moved the barrier by at most 0.04 eV (3%), and D at 300 °C by at most 0.4 of a decade. An anneal by a learned potential, of 32 ps at up to 900 K, then led to a deeper site in two, by 0.12 and 0.18 eV (9 and 15% of the barrier, and about a decade in D), or in all six, by up to 0.5, if changes that span the cell count. In 14 cells the lowest site and the two weightiest saddles were converged again in a cell eight times as large, in r²SCAN at the lower cutoff and with no new search. The heights of 27 saddles moved by 0.12 eV (root mean square; 9% of the mean barrier), and by up to 0.3, while 1 didn't converge. None of those cells was of lowered density. Some of a site's depth in a hybrid may be a gain of the film's that r²SCAN lacks. The remaining tests were of single hops in such films. At the full cutoff and with opposite finite differences, 12 hops' r²SCAN prefactors moved by 0.08 of a decade (root mean square; 20%), but the harmonic approximation itself wasn't tested. At the same structures, 31 r²SCAN barriers differed in VASP by 0.05 eV (root mean square; 6%). Against the RPA at the same structures, 36 barriers of defects with H were on average 12% lower in r²SCAN, and 7 to 8% in HSE06 and DD-PBE0, while HISS's scattered by 12%. For 24 of bare vacancies, the root mean square difference was 5% in HSE06 and DD-PBE0, 10% in r²SCAN and 14% in HISS.", "lab_check": "For H⁺ in crystalline In₂O₃, HSE06's diffusivity at 450 °C was 6 times the measured one, within our bar of 30 times, but its activation energy was 44% (0.21 eV) too high, which misses our bar of 25%. In amorphous InGaZnO₄, HSE06's diffusivity (a geometric mean of eight cells) was off from four measured ones by a factor of 12 (from the logarithms' root mean square), within the bar of 30, being about 12 times too low at 100 °C and 19 times too high at 400. Its activation energy was 54% (0.44 eV) over the slope through those four, which misses the bar of 25%, and the other methods' were 46 to 68% over. The search was widened after the first comparison, in which HSE06 had a factor of 14 and 61%. The four are from one study, by way of a later paper's figure, of films rich in H whose ratio we took to be 1:1:1, and don't lie on one line: deuterium's slope up to 200 °C is 0.89 eV, and H's from 300 °C is 1.29. In crystalline ZnO, where we set no bar as measured slopes disagree, HSE06's diffusivity at 300 °C was about 85 times two measured ones, which traps may lower. Models of films' anneals and transistors' drift that were built on like calculations have missed their tests against measurements.", "cell": {"name": "cell 8", "atoms": "In12 Ga60 O108", "side_Å": 12.98, "film's_density_g/cm³": 5.5, "defects_per_cm³": "5e+20"}, "search": "480 relaxations and 362 tried hops (2 of them in the last stage) gave 313 minima and 254 saddles that were kept. Of those, 3 sites and 12 tops were converged at 540 eV and kept, which in r²SCAN at 300 °C have 98% of the defect's time and 79% of the resistance. The main ones are given.", "lowest_sites": [{"site": "O 171 (InGa2)", "hydrogen": [{"nearest_O_Å": 0.966, "next_O_Å": 1.93, "between_those_O_Å": 2.76, "nearest_O's_metals": "Ga at 1.88 Å (5 O), Ga at 2.03 Å (5 O)", "Bader_charge_e": 0.6}], "film's_change": {"furthest_move": "O by 2.84 Å", "move_over_0.5_Å": "4 O and 1 Ga", "bonds_broken": "2 In–O and 3 Ga–O", "bonds_made": "1 In–O and 4 Ga–O"}, "over_the_lowest_eV": {"r²SCAN": 0.0, "HSE06": 0.0, "DD-PBE0": 0.0, "HISS": 0.0, "HSE06, relaxed": 0.0}, "share_of_the_defect's_time_in_r²SCAN": {"100 °C": "81%", "400 °C": "54%"}}, {"site": "O 171 (InGa2)", "hydrogen": [{"nearest_O_Å": 0.973, "next_O_Å": 1.82, "between_those_O_Å": 2.76, "nearest_O's_metals": "Ga at 1.88 Å (5 O), Ga at 2.08 Å (5 O)", "Bader_charge_e": 0.6}], "film's_change": {"furthest_move": "O by 2.73 Å", "move_over_0.5_Å": "4 O and 1 Ga", "bonds_broken": "2 In–O and 3 Ga–O", "bonds_made": "1 In–O and 4 Ga–O"}, "over_the_lowest_eV": {"r²SCAN": 0.06, "HSE06": 0.07, "DD-PBE0": 0.09, "HISS": 0.12, "HSE06, relaxed": 0.07}, "share_of_the_defect's_time_in_r²SCAN": {"100 °C": "17%", "400 °C": "24%"}}], "lowest_way_across_in_r²SCAN": {"steps": 16, "sites": "O 171 (InGa2), O 84 (In2Ga), O 83 (InGa3), O 161 (In3Ga), O 139 (Ga3), O 88 (InGa2), O 81 (Ga3), O 171 (InGa2)"}, "limiting_steps": [{"step": "the proton turns on its O", "top": "a saddle", "sites": ["InGa2"], "H_moves_Å": 2.42, "film's_change": {"furthest_move": "Ga by 0.83 Å", "move_over_0.5_Å": "1 Ga", "bonds_broken": "1 Ga–O", "bonds_made": "1 Ga–O"}, "hydrogen": [{"nearest_O_Å": 0.966, "next_O_Å": 1.85, "between_those_O_Å": 2.71, "nearest_O's_metals": "Ga at 1.85 Å (4 O), In at 2.11 Å (6 O)", "Bader_charge_e": 0.62}], "atoms_within_3.5_Å_of_the_moving_H_xyz": "H 0.00 0.00 0.00; O -0.64 0.31 -0.65; O 1.08 0.48 1.43; Ga 0.08 0.93 -2.23; Ga -0.43 0.02 2.40; O -1.23 -1.52 1.88; O -0.18 2.75 0.29; O 1.25 -0.45 -2.56; Ga 1.59 2.30 0.77; In -2.67 0.18 -1.23; O -0.19 -2.74 -1.16; In 0.17 -3.16 1.07; O -1.41 1.52 2.63; O -1.31 0.06 -3.12; Ga 2.31 -0.51 2.51", "imaginary_wavenumber_cm⁻¹": 308, "over_the_lowest_site_eV": {"r²SCAN": 1.35, "HSE06": 1.32, "DD-PBE0": 1.27, "HISS": 1.17, "HSE06, relaxed": 1.33}, "prefactor_from_r²SCAN's_lowest_site_THz": {"100 °C": 70.0, "200 °C": 82.0, "300 °C": 90.0, "400 °C": 95.0}, "share_of_the_network's_resistance_in_r²SCAN": {"100 °C": "31%", "400 °C": "14%"}}, {"step": "the proton moves to another O", "top": "a saddle", "sites": ["Ga3", "Ga3"], "H_moves_Å": 2.15, "film's_change": {"furthest_move": "Ga by 0.64 Å", "move_over_0.5_Å": "1 Ga", "bonds_broken": "1 Ga–O", "bonds_made": "2 Ga–O"}, "hydrogen": [{"nearest_O_Å": 1.145, "next_O_Å": 1.36, "between_those_O_Å": 2.47, "nearest_O's_metals": "Ga at 1.87 Å (4 O), Ga at 1.96 Å (4 O)", "Bader_charge_e": 0.63}], "atoms_within_3.5_Å_of_the_moving_H_xyz": "H 0.00 0.00 0.00; O -0.69 0.87 -0.28; O 0.66 -1.19 -0.10; Ga -0.72 0.06 -1.97; Ga 2.35 -0.89 0.46; O 2.53 0.84 -0.15; Ga 0.07 2.68 -0.41; Ga -2.57 0.27 1.21; O -1.09 -1.73 -2.16; O 0.76 0.54 -2.85; Ga 0.31 -2.81 -1.03; O 0.78 2.66 1.30; O -1.81 -1.09 2.25; O -3.18 -0.59 -0.39; O -1.30 -3.10 0.05; O -1.87 1.79 2.25", "imaginary_wavenumber_cm⁻¹": 749, "over_the_lowest_site_eV": {"r²SCAN": 1.46, "HSE06": 1.46, "DD-PBE0": 1.45, "HISS": 1.43, "HSE06, relaxed": 1.45}, "prefactor_from_r²SCAN's_lowest_site_THz": {"100 °C": 1800.0, "200 °C": 870.0, "300 °C": 560.0, "400 °C": 410.0}, "share_of_the_network's_resistance_in_r²SCAN": {"100 °C": "18%", "400 °C": "4%"}}, {"step": "the proton moves to another O", "top": "a saddle", "sites": ["Ga3", "InGa2"], "H_moves_Å": 2.2, "film's_change": {"furthest_move": "Ga by 0.37 Å"}, "hydrogen": [{"nearest_O_Å": 1.214, "next_O_Å": 1.22, "between_those_O_Å": 2.35, "nearest_O's_metals": "Ga at 1.88 Å (4 O), Ga at 2.12 Å (5 O), In at 2.24 Å (6 O)", "Bader_charge_e": 0.6}], "atoms_within_3.5_Å_of_the_moving_H_xyz": "H 0.00 0.00 0.00; O 0.36 0.92 -0.71; O -0.64 -1.03 0.14; Ga -1.03 -0.39 -1.63; Ga 0.82 -1.87 0.94; O 0.71 -0.56 2.37; Ga 1.86 0.95 -1.83; In -0.55 2.79 0.13; O 2.55 -1.25 0.69; O 0.34 -1.23 -2.65; Ga -0.81 0.43 2.88; O -2.37 1.85 -0.29; O -0.61 2.17 2.31; O -2.44 0.10 2.14; O 1.26 -2.94 -0.86; Ga 2.47 0.15 2.23; O -2.22 0.60 -2.61", "imaginary_wavenumber_cm⁻¹": 938, "over_the_lowest_site_eV": {"r²SCAN": 1.35, "HSE06": 1.31, "DD-PBE0": 1.28, "HISS": 1.24, "HSE06, relaxed": 1.3}, "prefactor_from_r²SCAN's_lowest_site_THz": {"100 °C": 110.0, "200 °C": 50.0, "300 °C": 32.0, "400 °C": 23.0}, "share_of_the_network's_resistance_in_r²SCAN": {"100 °C": "13%", "400 °C": "12%"}}, {"step": "the proton turns on its O", "top": "a saddle", "sites": ["InGa2"], "H_moves_Å": 2.53, "film's_change": {"furthest_move": "O by 1.03 Å", "move_over_0.5_Å": "1 O"}, "hydrogen": [{"nearest_O_Å": 0.973, "next_O_Å": 2.13, "between_those_O_Å": 2.77, "nearest_O's_metals": "Ga at 1.84 Å (4 O), Ga at 1.95 Å (4 O)", "Bader_charge_e": 0.6}], "atoms_within_3.5_Å_of_the_moving_H_xyz": "H 0.00 0.00 0.00; O 0.37 -0.89 -0.14; O -1.48 0.38 1.49; Ga 1.31 -0.89 1.57; Ga -0.64 -1.49 -1.56; O 1.76 0.90 1.32; O -1.97 -0.22 -1.35; Ga -2.27 1.01 -0.02; O -1.64 2.70 -0.49; O 0.17 -1.58 2.83; In -1.84 -1.58 2.33; O 2.28 -2.36 1.18", "imaginary_wavenumber_cm⁻¹": 235, "over_the_lowest_site_eV": {"r²SCAN": 1.38, "HSE06": 1.34, "DD-PBE0": 1.3, "HISS": 1.22, "HSE06, relaxed": 1.35}, "prefactor_from_r²SCAN's_lowest_site_THz": {"100 °C": 8.1, "200 °C": 11.0, "300 °C": 12.0, "400 °C": 13.0}, "share_of_the_network's_resistance_in_r²SCAN": {"100 °C": "2%", "400 °C": "2%"}, "sets_the_barrier_in": ["r²SCAN", "HSE06", "DD-PBE0", "HSE06, relaxed"]}, {"step": "the proton moves to another O", "top": "a saddle", "sites": ["Ga3", "InGa2"], "H_moves_Å": 1.75, "film's_change": {"furthest_move": "O by 0.75 Å", "move_over_0.5_Å": "4 O and 1 Ga", "bonds_broken": "1 Ga–O", "bonds_made": "2 In–O and 1 Ga–O"}, "hydrogen": [{"nearest_O_Å": 1.225, "next_O_Å": 1.25, "between_those_O_Å": 2.45, "nearest_O's_metals": "Ga at 1.81 Å (4 O), In at 2.27 Å (6 O)", "Bader_charge_e": 0.62}], "atoms_within_3.5_Å_of_the_moving_H_xyz": "H 0.00 0.00 0.00; O -0.55 -1.06 0.27; O 0.62 0.94 -0.52; Ga 0.09 -1.75 -1.28; Ga -0.60 2.30 -0.61; O -1.58 1.74 0.86; Ga 2.20 0.82 -1.54; O 1.56 -0.99 -2.15; O -1.89 1.60 -1.75; In -0.60 -1.73 2.44; O 2.47 -1.92 1.05; Ga -1.37 1.56 2.65; O -1.07 -1.87 -2.68", "imaginary_wavenumber_cm⁻¹": 964, "over_the_lowest_site_eV": {"r²SCAN": 1.34, "HSE06": 1.3, "DD-PBE0": 1.28, "HISS": 1.26, "HSE06, relaxed": 1.3}, "prefactor_from_r²SCAN's_lowest_site_THz": {"100 °C": 1500.0, "200 °C": 660.0, "300 °C": 390.0, "400 °C": 270.0}, "share_of_the_network's_resistance_in_r²SCAN": {"100 °C": "0%", "400 °C": "0%"}, "sets_the_barrier_in": ["HISS"]}], "long-range_barrier_eV": {"r²SCAN": 1.38, "HSE06": 1.34, "DD-PBE0": 1.3, "HISS": 1.26, "HSE06, relaxed": 1.35}, "its_range_across_methods": {"eV": 0.11, "percent_of_their_mean": 9}, "that_barrier_plus_the_lowest_site's_formation_energy_eV": {"r²SCAN": 0.59, "HSE06": 0.8, "DD-PBE0": 1.28, "HISS": 1.21, "HSE06, relaxed": 0.83}, "level_(+1/−1)_between_the_lowest_forms,_with_H⁻_alone_at_−1,_from_the_conduction_edge_eV": {"r²SCAN": 0.69, "HSE06": 0.48, "DD-PBE0": -0.04, "HISS": 0.03, "HSE06, relaxed": 0.45}, "that_level_with_the_lower_of_H⁻_and_a_hydroxyl_beside_two_trapped_electrons_eV": {"r²SCAN": 0.38, "HSE06": 0.13, "DD-PBE0": -0.37, "HISS": -0.21, "HSE06, relaxed": 0.11}, "methods_agree_on_that_one's_sign": false, "diffusivity": {"100 °C": {"log10_of_D_in_cm²/s": {"r²SCAN": -18.6, "HSE06": -18.3, "DD-PBE0": -18.0, "HISS": -17.6, "HSE06, relaxed": -18.3}, "range_in_decades": 1.0, "log10_of_D_at_the_edge": {"r²SCAN": -18.6, "HSE06": -18.3, "DD-PBE0": -27.8, "HISS": -23.1, "HSE06, relaxed": -18.3}, "proton's_over_deuteron's_in_r²SCAN": 3.1}, "200 °C": {"log10_of_D_in_cm²/s": {"r²SCAN": -14.9, "HSE06": -14.5, "DD-PBE0": -14.3, "HISS": -13.9, "HSE06, relaxed": -14.5}, "range_in_decades": 0.9, "log10_of_D_at_the_edge": {"r²SCAN": -14.9, "HSE06": -14.5, "DD-PBE0": -22.0, "HSE06, relaxed": -14.5}, "proton's_over_deuteron's_in_r²SCAN": 2.6}, "300 °C": {"log10_of_D_in_cm²/s": {"r²SCAN": -12.4, "HSE06": -12.1, "DD-PBE0": -11.9, "HISS": -11.6, "HSE06, relaxed": -12.1}, "range_in_decades": 0.9, "log10_of_D_at_the_edge": {"r²SCAN": -12.4, "HSE06": -12.1, "HSE06, relaxed": -12.1}, "proton's_over_deuteron's_in_r²SCAN": 2.2}, "400 °C": {"log10_of_D_in_cm²/s": {"r²SCAN": -10.8, "HSE06": -10.4, "DD-PBE0": -10.2, "HISS": -9.9, "HSE06, relaxed": -10.4}, "range_in_decades": 0.8, "log10_of_D_at_the_edge": {"r²SCAN": -10.8, "HSE06": -10.4, "DD-PBE0": -15.5, "HISS": -12.8, "HSE06, relaxed": -10.5}, "proton's_over_deuteron's_in_r²SCAN": 2.0}}, "Arrhenius_fit_of_D": {"activation_energy_eV": {"r²SCAN": 1.31, "HSE06": 1.3, "DD-PBE0": 1.29, "HISS": 1.27, "HSE06, relaxed": 1.3}, "log10_of_D0_in_cm²/s": {"r²SCAN": -1.0, "HSE06": -0.7, "DD-PBE0": -0.6, "HISS": -0.4, "HSE06, relaxed": -0.7}}, "notes": ["The defect was undone at 36 minima of charge +1, and the film gained under 0.05 eV at each.", "At 1 of these sites and saddles the modes failed, or didn't suit a minimum or a saddle, so the others' stand in.", "At 1 of the converged sites and tops the run in relaxed HSE06 failed or moved away, so the HSE06 single point stands in, plus the others' mean change on relaxing."], "run_times": ["rough r²SCAN relaxations of a search, in our DFT code, 42 runs (180 atoms): 55 to 361 s each on 4 vCPUs (AMD EPYC, Intel Xeon).", "rough r²SCAN searches for saddles, from guesses or nudged elastic bands, with their descents, in our DFT code, 207 runs (181 atoms): 115 to 3,948 s each on 4 vCPUs (AMD EPYC, Intel Xeon).", "rough r²SCAN searches for saddles, from guesses or nudged elastic bands, with their descents, in our DFT code, 2 runs (181 atoms): 239 to 308 s each on 8 vCPUs (AMD EPYC).", "r²SCAN relaxation and single point, in our DFT code, 3 runs (181 atoms): 270 to 448 s each on 8 vCPUs (AMD EPYC, Intel Xeon).", "single points in HSE06, DD-PBE0, HISS, with the search for lower states, in our DFT code, 12 runs (181 atoms): 42 to 85 s each on one H100.", "HSE06 relaxation and single point, in our DFT code, 3 runs (181 atoms): 25 to 31 s each on one H100.", "the whole cell's rough r²SCAN force constants, by finite differences, in our DFT code, 11 runs (181 atoms): 144 to 171 s each on one H100.", "r²SCAN saddle search and single point, in our DFT code, 12 runs (181 atoms): 245 to 873 s each on 8 vCPUs (AMD EPYC, Intel Xeon).", "HSE06 saddle search and single point, in our DFT code, 10 runs (181 atoms): 31 to 52 s each on one H100.", "single points in HSE06, DD-PBE0, HISS, with the search for lower states, in our DFT code, 3 runs (181 atoms): 775 to 1,791 s each on 16 vCPUs (AMD EPYC, Intel Xeon).", "the whole cell's rough r²SCAN force constants, by finite differences, in our DFT code, 4 runs (181 atoms): 9,092 to 18,401 s each on 4 vCPUs (AMD EPYC, Intel Xeon).", "HSE06 saddle search and single point, in our DFT code, 2 runs (181 atoms): 807 to 1,005 s each on 16 vCPUs (AMD EPYC).", "the molecule H₂ in each method, in our DFT code (2 atoms): 52 s on one H200."]}